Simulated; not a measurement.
{"formula": "Bi2O3", "space_group": "P6_3mc", "property": "Seebeck coefficient against doping and temperature", "of": {"carriers": "holes"}, "method": {"name": "Boltzmann equation at a constant relaxation time, on HSE06's bands with spin–orbit coupling, as our own script fitted them to its levels and r²SCAN's", "program": "The DFT code and BoltzTraP2 26.3.1", "known_error": "In our only tests with gaps over 1 eV in r²SCAN, on three oxides and TiCoSb, whose gaps reach 2.2 eV, it fell short of all 14 measured coefficients, typically by a third."}, "notes": ["BoltzTraP2 interpolated the bands from 71 k-points that symmetry leaves distinct, and misses further points near the edges by about 2 meV.", "Each mass is that of one parabolic band with as many holes and the same conductivity or Seebeck coefficient.", "The values without an axis are for grains of all orientations side by side.", "While one sign of carrier conducts, the coefficient depends on how the relaxation time changes with energy, and not on its length. The second set of values has scattering in proportion to the density of states, which in doped crystals missed measurements by more, nearly always falling short, and sometimes had the wrong sign.", "The highest power factor is sought among the dopings of 10¹⁷ to 10²¹ per cm³ that give the coefficient the carriers' own sign, and leave the Fermi level within 0.5 eV of the gap.", "Doping only moves the Fermi level in the static crystal's bands, which is crude at 10²¹ per cm³. Phonon drag and polarons are left out, and whether the crystal can be so doped or so heated isn't calculated.", "The remaining notes are on the crystal's structure and ground state.", "A real form can lie above another if it is made at high pressure or temperature. DFT can also misrank two forms, as r²SCAN puts rutile above anatase, and hcp Co above bcc.", "The gap in r²SCAN is typically 20 to 30% too narrow, by our tests.", "With spin–orbit coupling a gap in r²SCAN is usually too narrow, so it needn't be nearer the real one than the gap without."], "values": {"net_doping_per_cm3": [1e+18, 1e+19, 1e+20, 1e+21], "seebeck_coefficient_microvolt_per_K": {"300 K": [665, 467, 269, 73], "600 K": [714, 515, 316, 114], "900 K": [741, 542, 344, 143]}, "seebeck_coefficient_with_scattering_by_density_of_states_microvolt_per_K": {"300 K": [659, 461, 268, 91], "600 K": [724, 526, 328, 125], "900 K": [746, 547, 348, 141]}, "seebeck_coefficient_by_axis_microvolt_per_K": {"a": {"300 K": [654, 456, 257, 50], "600 K": [696, 498, 299, 99], "900 K": [734, 536, 338, 149]}, "c": {"300 K": [670, 472, 274, 82], "600 K": [720, 522, 323, 119], "900 K": [743, 545, 346, 141]}}, "conductivity_over_relaxation_time_1e18_per_ohm_m_s": {"300 K": [0.015, 0.15, 1.5, 14], "600 K": [0.014, 0.14, 1.4, 13], "900 K": [0.013, 0.13, 1.3, 12]}, "conductivity_over_relaxation_time_by_axis_1e18_per_ohm_m_s": {"a": {"300 K": [0.0074, 0.074, 0.73, 5.8], "600 K": [0.0061, 0.061, 0.6, 4.9], "900 K": [0.0053, 0.053, 0.53, 4.7]}, "c": {"300 K": [0.031, 0.31, 3.1, 31], "600 K": [0.03, 0.3, 3.0, 30], "900 K": [0.029, 0.29, 2.9, 28]}}, "fermi_level_below_the_valence_band_top_eV": {"300 K": [-0.14, -0.08, -0.02, 0.08], "600 K": [-0.33, -0.21, -0.09, 0.08], "900 K": [-0.53, -0.35, -0.16, 0.06]}, "conductivity_mass_in_electron_masses": {"300 K": [1.8, 1.8, 1.9, 2.0], "600 K": [2.0, 2.0, 2.0, 2.1], "900 K": [2.1, 2.1, 2.1, 2.3]}, "seebeck_mass_in_electron_masses": {"300 K": [3.8, 3.8, 3.7, 2.5], "600 K": [2.8, 2.7, 2.7, 2.1], "900 K": [2.3, 2.3, 2.2, 1.9]}, "highest_power_factor_over_relaxation_time_1e10_W_per_m_K2_s": {"300 K": 14, "600 K": 21, "900 K": 27}, "doping_at_that_power_factor_per_cm3": {"300 K": 3e+20, "600 K": 5e+20, "900 K": 6e+20}, "seebeck_coefficient_at_that_power_factor_microvolt_per_K": {"300 K": 174, "600 K": 182, "900 K": 183}, "gap_of_these_bands_eV": 2.3}, "structure": {"cell": {"a": 7.692, "c": 5.952}, "sites": [["Bi", "2b", "1/3", "2/3", 0], ["Bi", "6c", 0.1748, 0.8252, 0.504], ["O", "6c", 0.1267, 0.8733, 0.1125], ["O", "6c", 0.4608, 0.5392, 0.7832]], "relaxed_in": "r²SCAN", "starting_structure": "a calculated one from the Materials Project"}, "ground_state": {"method": "r²SCAN", "program": "dft", "energy_above_hull_meV_per_atom": 52, "magnetic_order": "none"}, "notes_on_the_results": {"notes": ["The bands are r²SCAN's, corrected by a fit to HSE06's own levels at 36 k-points. Near the edges the fit misses a point that is left out of it by about 5 meV, on average.", "The bands have a gap of 2.30 eV, against a gap of 1.82 eV in r²SCAN with spin–orbit coupling.", "Within 0.3 eV of their top, the valence bands have maxima at M (3 valleys), at K (2 valleys, in one spin–orbit branch, 0.20 eV lower) and at K (2 valleys, in one spin–orbit branch, 0.25 eV lower). Valleys with a barrier of under 15 meV between them count as one. Where the coupling parts the spins, a valley that is named for a point may lie beside it.", "The remaining notes are on the crystal's structure and ground state.", "The crystal lies 52 meV per atom above another structure of this formula, a measured one (COD 1526458) in space group P2_1/c."]}, "run_times": {"this_property": ["r²SCAN+SOC single point with band energies, 6 runs (20 atoms, 36 k-points): from 16 s (bands at 6 k-points) to 58 s (bands at 62 k-points) on 16 vCPUs (AMD EPYC), summing to 2.7 min.", "Gaussian-process model of a hybrid's correction to the bands, 3 runs: 1 to 2 s each on 4 vCPUs (AMD EPYC), summing to 5 s.", "HSE06+SOC single point with band energies, 5 runs (20 atoms, 3×3×3 k-mesh, bands at 6 k-points, light settings): 2.6 to 3.1 min each on 32 vCPUs (AMD EPYC), summing to 14 min.", "BoltzTraP2, band interpolation and Boltzmann transport (20 atoms, 20 bands, 71 irreducible k-points): 7 s on 4 vCPUs (AMD EPYC).", "BoltzTraP2, band interpolation and search for valleys (20 atoms, 20 bands, 71 irreducible k-points): 3 s on 4 vCPUs (AMD EPYC).", "Together these used 8.4 vCPU-hours."]}}